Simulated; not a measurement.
{"formula": "FeSi", "space_group": "P2_13", "property": "relaxed structure and ground state", "method": {"name": "r²SCAN+D3", "program": "dft", "in_general": "The crystal is relaxed with density functional theory in a plane-wave PAW code, using r²SCAN+D3, with spin. That is r²SCAN, a meta-GGA functional, with the D3(BJ) correction for dispersion forces. DFT starts from a learned potential's guess (PET-MAD or PET-OMat) where that lies near the starting structure, and from the starting structure too where the guess goes far. A few collinear magnetic orders are tried wherever a moment survives, and the relaxation keeps the starting symmetry unless such an order lowers it. All this is at 0 K, for perfectly ordered crystals, without zero-point energy, spin–orbit coupling or a Hubbard U. D3 adds an attraction between pairs of atoms, whose strength goes by their elements and their numbers of neighbours. It is used with Becke–Johnson damping and without its three-body term. D4 has one, but its pair terms differ too, since they depend on charges and have other fitted numbers. In the binding between layers, chains or molecules, that difference outweighed the triples in about half of 38 crystals that we compared. For some elements the pairs' strength can change abruptly with the number of neighbours, which put steps of up to 75 meV per atom in the energies of their measured crystals as we scaled the cells. Such steps turned up with Cr, Mn, Fe, Co, Ni, Ge, Mo, Tc, Ru, Pd, In, Sn, W, Re, Tl and Pb, though seldom with some of them.", "caveats": ["r²SCAN puts the magnetic metals Cr, Fe and Co too low in energy beside many of their compounds, so one that has been made can seem unstable, most of all where that element is among its competing phases. In our tests, the formation energies of CoSb, Co₂P, Zr₂Co, HfCo₂, FeGe, FeSi and Cr₃Si lay about 0.1 to 0.2 eV per atom above measured ones, but those of Pt's alloys with Cr or Fe (CrPt₃, FePt, FePt₃ and Fe₃Pt) lay about as far below."]}, "notes": ["r²SCAN puts the magnetic metals Cr, Fe and Co too low in energy beside many of their compounds, so one that has been made can seem unstable, most of all where that element is among its competing phases. In our tests, the formation energies of CoSb, Co₂P, Zr₂Co, HfCo₂, FeGe, FeSi and Cr₃Si lay about 0.1 to 0.2 eV per atom above measured ones, but those of Pt's alloys with Cr or Fe (CrPt₃, FePt, FePt₃ and Fe₃Pt) lay about as far below.", "The dispersion term of r²SCAN+D3 can change abruptly with an atom's number of neighbours. As we scaled measured crystals' cells, this put steps of up to 43 meV per atom in the energies of some with Fe. We didn't check this crystal or its elements' references for such a step. One could make its cell and energy wrong."], "values": {"volume_Å3_per_atom": 10.52, "density_g_per_cm3": 6.62, "formation_energy_eV_per_atom": -0.344, "band_gap_eV": 0.33, "least_direct_gap_eV": 0.34, "magnetic_order": "none"}, "structure": {"cell": {"a": 4.383}, "sites": [["Fe", "4a", 0.1128, 0.1128, 0.1128], ["Si", "4a", 0.4086, 0.4086, 0.4086]], "relaxed_in": "r²SCAN+D3", "starting_structure": "a calculated one from the Materials Project", "before_relaxation": {"space_group": "P2_13", "cell": {"a": 4.402}, "sites": [["Fe", "4a", 0.1131, 0.1131, 0.1131], ["Si", "4a", 0.4087, 0.4087, 0.4087]]}}, "notes_on_the_results": {"notes": ["Relaxed FeSi: space group P2_13, 8 atoms in the primitive cell, 10.52 Å³ per atom, 6.62 g/cm³", "Neighbours: Fe has 7 Si (1 at 2.25, 3 at 2.28 and 3 at 2.46 Å) and 6 Fe at 2.69 Å. Si has 7 Fe (1 at 2.25, 3 at 2.28 and 3 at 2.46 Å). The shortest Si–Si distance is 2.72 Å.", "Formation energy: −0.344 eV per atom, from ferromagnetic bcc Fe (space group Im-3m) and Si (space group Fd-3m).", "Magnetism: no moments.", "This is the lowest state found from 14 collinear starts. On the structure relaxed from parallel spins, rougher runs with fewer k-points give the states these energies in meV per Fe, by the share of Fe–Fe pairs that are opposed: parallel (1.2 μB on Fe), 0; 2/3 at 2.71 Å, 2/3 at 3.99 Å and 2/3 at 4.27 Å (0.3 μB on Fe), +10.7; all at 2.71 Å, none at 3.99 Å and all at 4.27 Å (0.3 μB on only half of the Fe), +10.8; all at 2.71 Å, all at 3.99 Å and none at 4.27 Å (0.3 μB on only half of the Fe), +10.9. With each relaxed and with the full k-points, this state lies 4.5 meV per Fe below parallel spins. The list leaves out further states, from +11.9 up. In the list, the state at 0 is a metal.", "Band gap (r²SCAN+D3): 0.33 eV, indirect, from a point near k = (0.33, 0, 0) to a point near k = (0.36, 0.02, 0.14). At their nearest, the two edges' k-points lie 0.21 Å⁻¹ apart. The least direct gap is 0.34 eV, at a point near k = (0.38, 0.02, 0). Here k is in the reciprocal axes of the conventional cell."]}, "run_times": {"this_calculation": ["r²SCAN+D3 single point, 8 runs (8 atoms): from 4 s (432 k-points) to 1.9 min (432 k-points, spin-polarised, light settings) on 4 vCPUs (Intel Xeon), summing to 4.8 min.", "r²SCAN+D3 single point, 11 runs (spin-polarised): from 15 s (8 atoms, 432 k-points, light settings) to 11 min (16 atoms, 216 k-points, light settings) on 16 vCPUs (Intel Xeon), summing to 27 min.", "r²SCAN+D3 relaxation, 4 runs (spin-polarised): from 28 s (8 atoms, 432 k-points, 6 steps) to 3.0 min (8 atoms, 250 k-points, 6 steps) on 16 vCPUs (Intel Xeon), summing to 7.5 min.", "r²SCAN+D3 relaxation, 2 runs (8 atoms): 30 s (432 k-points, 6 steps) and 53 s (200 k-points, 4 steps) on 4 vCPUs (Intel Xeon).", "r²SCAN+D3 single point with band energies, 3 runs (8 atoms, 250 k-points): from 4 s (bands at 14 k-points) to 15 s (bands at 53 k-points) on 4 vCPUs (Intel Xeon), summing to 30 s.", "s-dftd3, D3 dispersion energies at several volumes (8 atoms): 2 s on 4 vCPUs (AMD EPYC).", "Together these used 9.5 vCPU-hours."]}}